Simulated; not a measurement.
{"formula": "YNi3As2", "space_group": "P-3m1", "property": "optical response and colour of a metal", "method": {"name": "r²SCAN", "program": "dft", "known_error": "In our tests on 21 metals, its reflectance near 633 nm missed the measured one by 4 percentage points in the median, but by 19 to 28 in copper, TiN and AuAl₂, and in an earlier test by 38 in VN."}, "notes": ["The spectrum is that of independent particles, without local fields or spin–orbit coupling. The free electrons' damping isn't calculated, but taken as 0.1 eV. The transitions between bands are smeared by 0.1 eV, and their lifetimes, which would smooth peaks and dips, are left out.", "A reflectance is a flat surface's at normal incidence, and the colour is that of its mirror reflection in daylight. They and ε are means over polarisations. The film is free-standing and has that mean ε, and the sunlight is AM1.5G. The sphere is far smaller than the wavelength, and a value for a range is a mean over photon energy. The dip is the lowest clear local minimum from 390 to 750 nm, and its place is only rough.", "The lowest plasmon is taken as the first energy at which ε₁ rises through zero with an ε₂ under 2, or under 5 if that zero is sharp. The strongest peak of energy loss can lie far higher. Over 8 eV ε₁ often grazes zero, so the plasmon can be many eV wide, and another zero could have counted. Its energy hasn't been tested against measurement."], "structure": {"cell": {"a": 3.979, "c": 6.49}, "sites": [["Y", "1a", 0, 0, 0], ["Ni", "1b", 0, 0, 0.5], ["Ni", "2d", "1/3", "2/3", 0.3398], ["As", "2d", "1/3", "2/3", 0.718]], "relaxed_in": "r²SCAN", "starting_structure": "a calculated one from the Open Quantum Materials Database"}, "values": {"unscreened_plasma_energy_of_free_electrons_eV": 4.87, "least_unscreened_plasma_energy_over_polarisations_eV": 4.29, "polarisation_of_plasmon_and_onset": "across c", "lowest_plasmon_eV": 18.28, "interband_onset_eV": null, "reflectance_percent": {"450 nm": 39, "550 nm": 40, "633 nm": 44, "650 nm": 43}, "permittivity_at_633_nm": {"ε1": 1.5, "ε2": 13}, "dip_in_reflectance": {"wavelength_nm": 690, "reflectance_percent": 40}, "interband_ε2": {"0.5 eV": 45, "0.75 eV": 45, "1 eV": 20, "1.25 eV": 9.3, "1.5 eV": 8.9, "2 eV": 12, "3 eV": 10, "5 eV": 8.3}, "colour_CIELAB": {"L*": 70, "a*": 3, "b*": 2, "C*": 4}, "sunlight_absorbed_by_an_opaque_piece_percent": 45, "daylight_through_a_10_nm_film_percent": 38, "width_of_hyperbolic_range_eV": 0.0, "absorption_of_a_small_sphere_in_water_um2_per_um3": {"400 to 700 nm": 19, "700 to 1350 nm": 9.9}, "mean_interband_ε2_from_800_to_2500_nm": 24}, "ground_state": {"method": "r²SCAN", "program": "dft", "energy_above_hull_meV_per_atom": 60, "magnetic_order": "none"}, "notes_on_the_results": {"notes": ["The free electrons' plasma energy is 4.87 eV (5.1 across c and 4.3 along c). The plasmon is given for light polarised across c, where the crystal conducts best. That polarisation's ε₁ first rises through zero at 1.75 eV, but with an ε₂ of 9.5 that is too damped to count as a plasmon. The lowest zero that is sharp, or has little loss, is the plasmon at 18.28 eV.", "Up to 8 eV, the mean ε₂ of the transitions between bands has local peaks of 12 at 2.0 eV and 9.6 at 4.7 eV. For light polarised across c, the ε₂ of the transitions between bands is already over 1 at 0.3 eV, the lowest energy that is looked at, so no onset is given. A clear window, in which it stays under 1 just above the plasmon, is looked for only where the plasmon lies under 5 eV.", "At 633 nm, depending on the polarisation, it reflects 46% across c and 41% along c, a contrast of 5 points.", "Between 0.5 and 5 eV, a small sphere of it in water absorbs with its most prominent peak at 1.62 eV, where its cross-section for each volume is 18 μm² per μm³ and ε is −3.2 + 8.6i for the polarisation that absorbs most. By 5 eV that cross-section has risen further, to 49. The sphere's plasmon needs ε₁ near −3.5 and a small ε₂.", "From 7.69 eV to 8 eV, the highest that is looked at, ε₁ is negative for one polarisation and positive for another, and that is the widest of several such stretches. But to count as hyperbolic it has to be larger in size than ε₂ in both, and no such range is 0.05 eV wide. Within that stretch it comes nearest at 7.96 eV, where ε is −0.78 + 8.0i across c and 0.68 + 7.4i along c.", "The remaining notes are on the crystal's structure and ground state.", "Another structure of this formula, one from Alexandria in space group C2/m, lies 54 meV per atom below the crystal."]}, "run_times": {"this_property": ["r²SCAN single point with independent-particle optics (6 atoms, 847 k-points, 97 bands, k·p interpolation between the k-points): 42 s on 4 vCPUs (AMD EPYC)."]}}